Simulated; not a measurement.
{"reaction": "[Cu(C₃H₄N₂)(OH)] + C₃H₃N₂⁻ ⇌ [Cu(C₃H₃N₂)₂]⁻ + H₂O", "what": "Binding of C₃H₃N₂⁻, to give Cu(I) with 2 × imidazole, at a net charge of −1", "ligand": {"name": "imidazole", "as_a_neutral_molecule": "C₃H₄N₂", "SMILES_without_its_movable_protons,_and_with_its_donors_numbered": "c1c[n-:1]c[n:2]1"}, "about": "An equilibrium in water at 25 °C and infinite dilution, of the sort that decides what wet etches, cleans and polishes dissolve and keep in solution. A complex here has one central atom, and is given in its lowest form found, with whatever number of bound waters that has. Ions and ligands are crossed to fill series, so many of these species would really precipitate, polymerise or react further, or form too slowly to be seen, and none of that is considered.", "series": ["Binding of C₃H₃N₂⁻, to give M(I) with 2 × imidazole, at a net charge of −1", "Binding of L, with a charge of −1, to give Cu(I) with 2 × L, at a net charge of −1", "Binding of C₃H₃N₂⁻, to give Cu(I) with n × imidazole, at a net charge of +1 − n"], "method": {"solvent": "There are two models of the water, both inside a continuum. The fuller one gives each solute 12 explicit outer waters, beyond any that are bound to its centre. The other has no outer waters. The continuum has no hydrogen bonds, and hydrates small or highly charged ions too weakly, so without outer waters a reaction that neutralises charge is often too favourable by many powers of ten.", "structures": "The learned potential OrbMol-v2, with a cheap continuum and corrections from DFT, searched the number of bound waters, the donors, the protons' places, the shape and the conformation. The lowest forms were then relaxed in B3LYP-D4 by PySCF, in C-PCM water with SMD's radii, with def2-SVP on H to F, def2-TZVP on heavier atoms (less the main groups' f functions), and diffuse functions on N, chalcogens and halogens. They were ranked by their free energy in ωB97M-V, the main method, less 8 kJ/mol for each bound water, which is our estimate of its gain from outer waters. The lowest was given outer waters, as were any close second and any likely form with one or two more bound waters, which may last only among outer ones. The lowest of those was then taken, by that method and the potential's vibrations, or by DFT's own where those were in doubt. It's used in every method. The model with no outer waters uses the form from which that cluster was begun, which needn't be its own lowest. Except under its clusters, a species is described below as it is with no outer waters.", "outer_waters": "The learned potential searched about 250 arrangements of the outer waters on that form, and B3LYP-D4 relaxed the whole of the likeliest cluster in which the solute keeps its protons and ligands. Its vibrations are from one-sided differences of DFT's forces, less the potential's estimate of their anharmonic error. A solute X has the chemical potential of X(H₂O)₁₂, less that of (H₂O)₁₂ at a twelfth of the liquid's concentration. One minimum so stands for the liquid's many arrangements. Bound waters may come off as it relaxes, which leaves more than 12 outer ones, and those further ones are subtracted at water's own chemical potential. The solute's conformation isn't searched again among the waters, so it may keep an inner hydrogen bond that they would really open. A free ligand, or an ion with only water's ligands, usually has the mean of two or three independent searches. Any CCSD(T) value with outer waters is ωB97M-V's, plus what CCSD(T) changes in the reaction without them, in which each proton is for this counted as H₃O⁺ less H₂O. There is none if a species has another form among the waters.", "free_energies": "All methods share the terms for nuclear motion: a rigid rotor with B3LYP-D4's unscaled harmonic vibrations, from differences of its forces, with Grimme's free-rotor entropy for modes under about 100 cm⁻¹. Small imaginary wavenumbers, which waters' nearly free turns often give, count as real. The terms include the spin's multiplicity and the symmetry number, which for a complex and its clusters is that of its donors on the nearest ideal polyhedron, halved if it's chiral and its ligand isn't. A linear complex has the whole molecule's, if that is larger. Other forms, conformers and orbital degeneracy aren't counted. Solutes are at 1 mol/L, and water is the pure liquid.", "energies": "Final energies are single points by PySCF, in the def2-TZVPD basis with density fitting, in SMD's continuum of water at 25 °C, with SMD18's radii for Br and I and at least 2 Å for each metal. Elements past Kr have def2's scalar-relativistic core potentials, and there is no other relativity, no spin–orbit coupling and no counterpoise correction. The second continuum is C-PCM, with 1.2 times the van der Waals radii (1.32 Å for H, and at least 2.4 Å for metals) and no surface tensions. The values in a vacuum are on the same structures. There most ions with two or more negative charges don't bind their last electrons, which only the basis holds in. CCSD(T) is a composite estimate of its basis limit in a vacuum, with ωB97M-V's solvation energy added: Hartree–Fock in quadruple zeta, MP2's correlation extrapolated from triple and quadruple zeta (both by PySCF), and Psi4's DLPNO-CCSD(T) less its local MP2 in triple zeta, with its normal cut-offs, but for a tight one on pairs and looser ones on triples. The bases are jun-cc-pV(n+d)Z for H, B to F and Al to Cl, cc-pwCVnZ for the d block, and aug-cc-pwCVnZ less its highest diffuse shell for the heavier p block, with core potentials from Cu on. The d block's outer cores and the heavier p block's d shells are correlated, and other cores are frozen. On 14 small reactions of ours, the local approximation was 0.014 eV (0.6% of their mean size) from canonical CCSD(T) on average, and at most 0.04 eV (3%), and bound every complex a little too weakly.", "water": "With outer waters, a water molecule's chemical potential is the step from (H₂O)₁₂ to (H₂O)₁₃, by the means of about 16 searches of each. Without them, it's that of one molecule in the continuum, at 55.34 mol/L.", "properties": "Charges, spins and Wiberg's bond orders are of ωB97M-V's orbitals in SMD, in intrinsic atomic orbitals that are built on the free atoms' Hartree–Fock orbitals. The frontier levels are that calculation's too, where the lowest empty one is often a diffuse state, and the dipole is about the centre of mass.", "tests": "Of 464 species that were searched again with twice the starts, 13 came out over 14 kJ/mol lower with outer waters, which is 2.5 powers of ten in a constant, and 13 as much higher. The largest fall was 25 kJ/mol. Of 925 searches of outer waters on ions that had several, 1 ended over 25 kJ/mol above their middle one, or the lower of two. Such a stray is left out, but wouldn't be noticed in a complex with a ligand, which nearly always has only one. In 189 reactions with no outer waters, ωB97M-V/def2-QZVPPD was 2.9 kJ/mol from the main method on average (4.2% of their free energies' mean size). In 189 reactions with no outer waters, ωB97M-V by Psi4 was 0.9 kJ/mol from the main method on average (1.3% of their free energies' mean size).", "runs": "The runs below include those on rival forms, whose warnings needn't apply to the forms that are used."}, "results": [{"model": "with 12 outer waters", "equation": "[Cu(C₃H₄N₂)(OH)] + C₃H₃N₂⁻ ⇌ [Cu(C₃H₃N₂)₂]⁻ + H₂O", "known_error": "Against 553 binding constants that were measured, or follow from measured constants, ωB97M-V's values with 12 outer waters were 2.5 powers of ten off on average (50% of their mean size), with a mean error of +1.8. The other methods' average misses were: PBE0-D3(BJ) 3.3, r²SCAN-D4 2.9, CCSD(T) 2.5 (on 131). Between like-charged cases that differ only in the ion or the ligand, the 2741 changes were off by 67% of their measured mean size, and 92% of the 1754 of a power of ten or more had the right sign. Within one oxidation state, the 2708 changes were off by 67% of their measured mean size, and 92% of the 1736 of a power of ten or more had the right sign. The check of ωB97M-V, whose marks were 2 powers of ten, 50% and 85%, was missed. For the 270 with a ligand that we class, like this one, as binding by one donor, the mean error was +0.3, with a standard deviation of 1.9. For the 16 with this case's charges, the mean error was −0.1, with a standard deviation of 2.0. For the 5 with this ion, the mean error was −1.1, with a standard deviation of 1.3. For the 24 with this ligand, the mean error was +1.0, with a standard deviation of 1.2.", "scatter": "Independent searches of one solute's outer waters scatter by about 6 kJ/mol, which here is a standard deviation of about 1.5 in the value.", "log₁₀ K of binding": {"ωB97M-V": 4.4, "PBE0-D3(BJ)": 4.2, "r²SCAN-D4": 3.5, "CCSD(T)": 5.2}, "agreement": "The 4 methods agree in sign, and span 1.7, or 39% of ωB97M-V's value. They share the structures and the model of the water, whose errors aren't in that spread."}, {"model": "with no outer waters", "equation": "[Cu(C₃H₄N₂)(OH)] + C₃H₃N₂⁻ ⇌ [Cu(C₃H₃N₂)₂]⁻ + H₂O", "known_error": "Against 553 binding constants that were measured, or follow from measured constants, ωB97M-V's values with no outer waters were 9.3 powers of ten off on average (185% of their mean size), with a mean error of +9.3. The other methods' average misses were: PBE0-D3(BJ) 10.0, r²SCAN-D4 10.1, LC-ωPBE-D3(BJ) 10.4, CCSD(T) 9.1 (on 188). Between like-charged cases that differ only in the ion or the ligand, the 2741 changes were off by 121% of their measured mean size, and 93% of the 1754 of a power of ten or more had the right sign. Within one oxidation state, the 2708 changes were off by 120% of their measured mean size, and 93% of the 1736 of a power of ten or more had the right sign. The check of ωB97M-V, whose marks were 2 powers of ten, 50% and 85%, was missed. For the 270 with a ligand that we class, like this one, as binding by one donor, the mean error was +6.9, with a standard deviation of 5.1. For the 16 with this case's charges, the mean error was +8.7, with a standard deviation of 4.2. For the 5 with this ion, the mean error was +1.9, with a standard deviation of 2.8. For the 24 with this ligand, the mean error was +1.2, with a standard deviation of 1.1.", "log₁₀ K of binding": {"ωB97M-V": 7.3, "PBE0-D3(BJ)": 7.9, "r²SCAN-D4": 7.4, "LC-ωPBE-D3(BJ)": 7.4, "CCSD(T)": 8.0}, "agreement": "The 5 methods agree in sign, and span 0.7, or 10% of ωB97M-V's value. They share the structures and the model of the water, whose errors aren't in that spread.", "in_another_continuum": {"ωB97M-V in C-PCM": 9.4}}], "free_energy's_parts_kJ_per_mol": {"ωB97M-V energy in a vacuum": -192.9, "ωB97M-V SMD solvation": 134.4, "B3LYP-D4 nuclear motion, with spin and symmetry": 16.7, "total with no outer waters": -41.8, "ωB97M-V change to the model with outer waters": 16.5, "total with 12 outer waters": -25.3}, "species": [{"species": "[Cu(C₃H₄N₂)(OH)]", "spin": "singlet", "coordination_number": 2, "shape": "linear", "opposite_each_other": ["OH and ring N of C₃H₄N₂"], "bonds_to_the_centre": [{"donor": "ring N of C₃H₄N₂", "B3LYP-D4_lengths_Å": [1.888], "ωB97M-V_bond_orders": [0.28]}, {"donor": "OH", "B3LYP-D4_lengths_Å": [1.845], "ωB97M-V_bond_orders": [0.3]}], "ωB97M-V_charges_e": {"Cu": 0.67, "C₃H₄N₂": 0.15, "OH": -0.82}, "the_ligands'_movable_protons_are_on": {"ring N": 1}, "most_positive_proton": {"on": "N", "ωB97M-V_charge_e": 0.376, "B3LYP-D4_bond_length_Å": 1.019}, "ωB97M-V_levels_eV": {"highest filled": -8.851, "lowest empty": 0.852}, "ωB97M-V_dipole_D": 13.74, "ωB97M-V_SMD_solvation_energy_kJ_per_mol": -99.1, "CCSD_T1_diagnostic": 0.0183, "B3LYP-D4_zero_point_energy_kJ_per_mol": 224.3, "symmetry_number": 1, "searched": {"relaxations by the learned potential": 528, "constitutions ranked by DFT": 18, "forms that DFT began to relax": 11}, "other_forms": [{"form": "[Cu(C₃H₃N₂)(H₂O)₂]", "spin": "singlet", "shape": "T-shaped", "donors": {"ring N of C₃H₃N₂": 1, "H₂O": 2}, "free_energy_above_it_with_no_outer_waters_kJ_per_mol": {"ωB97M-V": 32.7, "PBE0-D3(BJ)": 36.8, "r²SCAN-D4": 38.8, "LC-ωPBE-D3(BJ)": 43.5}}], "its_clusters_with_outer_waters": [{"hydrogen_bonds_given_to_the_outer_waters": 2, "hydrogen_bonds_taken_from_them": 2, "ωB97M-V_charge_on_them_e": -0.12, "B3LYP-D4_bonds_to_the_centre_Å": {"ring N of C₃H₄N₂": [1.882], "OH": [1.848]}, "ωB97M-V_chemical_potential_less_that_with_no_outer_waters_kJ_per_mol": 6.0}]}, {"species": "C₃H₃N₂⁻", "spin": "singlet", "ωB97M-V_most_negative_donor's_charge_e": -0.58, "ωB97M-V_levels_eV": {"highest filled": -7.769, "lowest empty": 1.489}, "ωB97M-V_dipole_D": 1.73, "ωB97M-V_SMD_solvation_energy_kJ_per_mol": -265.9, "CCSD_T1_diagnostic": 0.0125, "B3LYP-D4_zero_point_energy_kJ_per_mol": 152.1, "symmetry_number": 2, "searched": {"relaxations by the learned potential": 132, "constitutions ranked by DFT": 1, "forms that DFT began to relax": 1}, "its_clusters_with_outer_waters": [{"hydrogen_bonds_given_to_the_outer_waters": 0, "hydrogen_bonds_taken_from_them": 4, "ωB97M-V_charge_on_them_e": -0.36, "ωB97M-V_chemical_potential_less_that_with_no_outer_waters_kJ_per_mol": 6.2}, {"hydrogen_bonds_given_to_the_outer_waters": 0, "hydrogen_bonds_taken_from_them": 4, "ωB97M-V_charge_on_them_e": -0.37, "ωB97M-V_chemical_potential_less_that_with_no_outer_waters_kJ_per_mol": -1.5}, {"hydrogen_bonds_given_to_the_outer_waters": 0, "hydrogen_bonds_taken_from_them": 4, "ωB97M-V_charge_on_them_e": -0.36, "ωB97M-V_chemical_potential_less_that_with_no_outer_waters_kJ_per_mol": -8.1}]}, {"species": "[Cu(C₃H₃N₂)₂]⁻", "spin": "singlet", "coordination_number": 2, "shape": "linear", "bonds_to_the_centre": [{"donor": "ring N of C₃H₃N₂", "B3LYP-D4_lengths_Å": [1.878, 1.878], "ωB97M-V_bond_orders": [0.3, 0.3]}], "ωB97M-V_charges_e": {"Cu": 0.64, "C₃H₃N₂, on average": -0.82}, "ωB97M-V_levels_eV": {"highest filled": -8.216, "lowest empty": 1.099}, "ωB97M-V_dipole_D": 2.13, "ωB97M-V_SMD_solvation_energy_kJ_per_mol": -199.8, "CCSD_T1_diagnostic": 0.0159, "B3LYP-D4_zero_point_energy_kJ_per_mol": 316.2, "symmetry_number": 2, "searched": {"relaxations by the learned potential": 440, "constitutions ranked by DFT": 11, "forms that DFT began to relax": 9}, "B3LYP-D4_harmonic_wavenumbers_cm⁻¹": "17 40 43 127 135 220 224 231 376 651 652 672 673 767 768 840 842 861 862 929 929 991 996 1087 1088 1112 1112 1205 1205 1252 1253 1304 1304 1352 1352 1497 1499 1509 1510 3216 3216 3222 3222 3246 3246", "B3LYP-D4_atoms_Å": "Cu 0.000 0.000 0.000; C -2.778 -0.526 -2.924; C -2.403 -0.045 -1.684; N -1.076 -0.378 -1.492; C -0.718 -1.040 -2.623; N -1.705 -1.155 -3.514; H -3.748 -0.453 -3.417; H -2.975 0.500 -0.934; H 0.289 -1.435 -2.772; C 2.548 1.274 2.905; C 2.009 1.381 1.636; N 1.073 0.375 1.495; C 1.093 -0.287 2.682; N 1.962 0.215 3.562; H 3.314 1.893 3.374; H 2.222 2.088 0.836; H 0.451 -1.146 2.880", "its_clusters_with_outer_waters": [{"hydrogen_bonds_given_to_the_outer_waters": 0, "hydrogen_bonds_taken_from_them": 3, "ωB97M-V_charge_on_them_e": -0.33, "B3LYP-D4_bonds_to_the_centre_Å": {"ring N of C₃H₃N₂": [1.88, 1.881]}, "ωB97M-V_chemical_potential_less_that_with_no_outer_waters_kJ_per_mol": 12.3}], "the_first_cluster's_B3LYP-D4_atoms_Å": "Cu 0.000 0.000 0.000; C -2.962 -0.392 -2.764; C -2.504 0.023 -1.530; N -1.164 -0.311 -1.445; C -0.873 -0.912 -2.617; N -1.923 -0.988 -3.446; H -3.960 -0.308 -3.193; H -3.024 0.532 -0.721; H 0.116 -1.302 -2.858; C 2.991 0.600 2.692; C 2.547 0.323 1.413; N 1.166 0.318 1.440; C 0.837 0.589 2.725; N 1.899 0.769 3.514; H 4.012 0.691 3.062; H 3.108 0.135 0.499; H -0.195 0.646 3.073; O -3.195 -4.522 -6.173; H -2.288 -4.401 -6.522; H -3.083 -4.312 -5.216; O -0.689 1.162 -7.076; H -1.336 1.834 -6.814; H -1.064 0.310 -6.739; O 1.989 0.434 6.163; H 2.674 1.014 6.528; H 1.954 0.648 5.168; O -4.178 -2.083 -6.972; H -4.331 -2.089 -7.928; H -3.915 -3.012 -6.746; O 2.738 -2.174 5.902; H 3.617 -2.287 6.294; H 2.507 -1.220 6.057; O -1.652 -1.230 -6.147; H -1.765 -1.159 -5.148; H -2.555 -1.426 -6.489; O 2.860 -2.590 3.176; H 2.915 -1.701 2.780; H 2.817 -2.424 4.150; O -2.531 -3.800 -3.561; H -1.634 -4.205 -3.644; H -2.354 -2.836 -3.657; O 0.017 -4.714 -4.138; H 0.105 -5.676 -4.220; H -0.072 -4.384 -5.065; O 5.180 -3.944 2.573; H 4.364 -3.436 2.807; H 5.899 -3.470 3.017; O -3.283 -3.250 -0.904; H -3.281 -2.280 -0.973; H -3.017 -3.541 -1.805; O -0.519 -3.648 -6.615; H 0.111 -3.604 -7.350; H -0.849 -2.718 -6.475"}], "run_times": ["a search by a learned potential (OrbMol-v2, with a cheap continuum), with single points by B3LYP-D4 in C-PCM water in PySCF, 3 runs (3 to 15 atoms): 18 to 157 s each on 8 vCPUs (AMD EPYC).", "relaxation of the likeliest forms by B3LYP-D4 in C-PCM water, in PySCF, 3 runs (3 to 12 atoms): 17 to 90 s each on 4 vCPUs (AMD EPYC).", "a search by a learned potential (OrbMol-v2, with a cheap continuum), with single points and forces by B3LYP-D4 in C-PCM water in PySCF, 2 runs (15 to 18 atoms): 181 to 309 s each on 8 vCPUs (AMD EPYC).", "relaxation of the likeliest forms by B3LYP-D4 in C-PCM water, in PySCF, 4 runs (15 to 23 atoms): 141 to 340 s each on 8 vCPUs (AMD EPYC, Intel Xeon).", "vibrations by B3LYP-D4 in C-PCM water, in PySCF, 3 runs (3 to 12 atoms): 5 to 240 s each on 4 vCPUs (AMD EPYC, Intel Xeon).", "def2-TZVPD single points in PySCF, in four functionals in SMD water, and in ωB97M-V also in C-PCM and a vacuum, 7 runs (3 to 17 atoms): 11 to 451 s each on 4 vCPUs (AMD EPYC, Intel Xeon).", "vibrations by B3LYP-D4 in C-PCM water, in PySCF, 2 runs (15 to 17 atoms): 183 to 244 s each on 16 vCPUs (AMD EPYC, Intel Xeon).", "a search for forms with more bound waters by a learned potential (OrbMol-v2, with a cheap continuum), with single points by B3LYP-D4 in C-PCM water in PySCF, 2 runs (18 to 23 atoms): 66 to 94 s each on 8 vCPUs (AMD EPYC, Intel Xeon).", "a search of outer waters by a learned potential (OrbMol-v2, with a cheap continuum), 5 runs (44 to 53 atoms): 441 to 980 s each on 32 vCPUs (AMD EPYC, Intel Xeon).", "relaxation with outer waters by B3LYP-D4 in C-PCM water, in PySCF, 5 runs (44 to 53 atoms): 346 to 1,449 s each on 16 vCPUs (AMD EPYC, Intel Xeon).", "vibrations with outer waters by B3LYP-D4 in C-PCM water, in PySCF, 7 runs (44 to 53 atoms): 1,042 to 2,203 s each on 32 vCPUs (AMD EPYC, Intel Xeon).", "def2-TZVPD single points in PySCF, in three functionals in SMD water, 4 runs (44 to 48 atoms): 520 to 876 s each on 16 vCPUs (AMD EPYC).", "a search by a learned potential (OrbMol-v2, with a cheap continuum), with single points and forces by B3LYP-D4 in C-PCM water in PySCF, 2 runs (23 atoms): 305 to 352 s each on 16 vCPUs (AMD EPYC).", "def2-TZVPD single points in PySCF, in three functionals in SMD water (53 atoms): 1,187 s on 32 vCPUs (AMD EPYC)."]}